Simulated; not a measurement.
{"formula": "Ag6HgF12", "space_group": "R-3", "property": "electric field gradients and quadrupole couplings", "method": {"name": "r²SCAN", "program": "dft", "known_error": "These runs use the DFT code's usual PAW data, as the ground state did."}, "notes": ["The gradients are for atoms at rest. Vzz is the tensor's principal value of largest size. A coupling is the size of eQVzz/h, for the isotope's tabulated quadrupole moment Q (Stone, IAEA, INDC(NDS)-0833, 2021). A site's number counts its element's sites in the structure's order.", "Spin–orbit coupling is left out, which can move the gradients at and beside Hg. In our tests it moved some heavy elements' by next to nothing, and Bi's in Bi₂Se₃ by over half.", "We haven't compared a gradient at Hg with measurement, so the known error doesn't cover it.", "The gradients are those of the magnetic state, whose order, uneven filling of the orbitals or slight distortion can give a site a gradient or an asymmetry that the structure's symmetry forbids. Where it makes a site's atoms differ, the largest is given. An NQR line leaves out the hyperfine field of that order, which would split it.", "The remaining notes are on the crystal's structure and ground state.", "Without a U, r²SCAN can turn an insulating oxide or halide with moments into a metal.", "r²SCAN can give a metal moments that are too large, or that the real one lacks, and can choose the wrong order."], "caution": "Some of these results are doubtful; see the notes after them.", "values": {"sites": {"Ag": {"Vzz_1e21_V_per_m2": -9.23, "asymmetry": 0.43}, "Hg": {"Vzz_1e21_V_per_m2": 8.13, "asymmetry": 0.0, "Vzz_axis": "along c", "isotope": "201Hg", "quadrupole_coupling_size_MHz": 76.1, "highest_NQR_line_MHz": 38.1}, "F1": {"Vzz_1e21_V_per_m2": -6.34, "asymmetry": 0.51}, "F2": {"Vzz_1e21_V_per_m2": 10.0, "asymmetry": 0.41}}}, "structure": {"cell": {"a": 10.409, "c": 9.156}, "sites": [["Ag", "18f", 0.0465, 0.2543, 0.6485], ["Hg", "3a", 0, 0, 0], ["F", "18f", 0.016, 0.2316, 0.4046], ["F", "18f", 0.0417, 0.2045, 0.8753]], "relaxed_in": "r²SCAN", "starting_structure": "a calculated one from the Alexandria database"}, "ground_state": {"method": "r²SCAN", "program": "dft", "energy_above_hull_meV_per_atom": 39, "magnetic_order": "ferromagnetic"}, "notes_on_the_results": {"notes": ["At Ag, F1 and F2, a coarser mesh of k-points may change the gradient by up to a quarter, or by 0.04 × 10²¹ V/m² where it is small."]}, "run_times": {"this_property": ["r²SCAN single point with electric field gradients (19 atoms, 756 k-points, spin-polarised): 2.5 min on 16 vCPUs (Intel Xeon).", "r²SCAN single point with electric field gradients on a coarser k-mesh as a check (19 atoms, 325 k-points, spin-polarised): 80 s on 16 vCPUs (Intel Xeon).", "Together these used 62 vCPU-minutes."]}}